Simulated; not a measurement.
{"formula": "C17H14NOP", "space_group": "P-1", "property": "electric field gradients and quadrupole couplings", "method": {"name": "r²SCAN+rVV10", "program": "dft", "known_error": "In our tests on 74 crystals, 83 quadrupole couplings of various elements lay typically 10% from the measured ones, and within 25% four times in five, though small ones can be far off."}, "notes": ["The gradients are for atoms at rest. Vzz is the tensor's principal value of largest size. A coupling is the size of eQVzz/h, for the isotope's tabulated quadrupole moment Q (Stone, IAEA, INDC(NDS)-0833, 2021). A site's number counts its element's sites in the structure's order.", "Our tests had no ²H, and no ¹⁴N in a molecule. Where water or a CH₃, NH₃ or NH₄ group turns, a measured coupling is an average, and can be far smaller.", "The remaining notes are on the crystal's structure and ground state.", "In a crystal of molecules, the gap in r²SCAN+rVV10 was typically 35 to 45% narrower than by G₀W₀ in our tests."], "caution": "Some of these results are doubtful; see the notes after them.", "structure": {"cell": {"a": 8.081, "b": 8.966, "c": 10.258, "alpha": 71.32, "beta": 74.7, "gamma": 79.04}, "sites": [["C", "2i", 0.0251, 0.2306, 0.3931], ["C", "2i", 0.0723, 0.3378, 0.1407], ["C", "2i", 0.0787, 0.8476, 0.1841], ["C", "2i", 0.0769, 0.7184, 0.8579], ["C", "2i", 0.1126, 0.6849, 0.2407], ["C", "2i", 0.1242, 0.3144, 0.2664], ["C", "2i", 0.124, 0.827, 0.6057], ["C", "2i", 0.1759, 0.801, 0.731], ["C", "2i", 0.1988, 0.9307, 0.0729], ["C", "2i", 0.2692, 0.604, 0.1883], ["C", "2i", 0.2935, 0.4598, 0.5094], ["C", "2i", 0.3172, 0.4093, 0.649], ["C", "2i", 0.3357, 0.3525, 0.4326], ["C", "2i", 0.3531, 0.8511, 0.0179], ["C", "2i", 0.3879, 0.6886, 0.0765], ["C", "2i", 0.3842, 0.2574, 0.7071], ["C", "2i", 0.436, 0.1469, 0.626], ["H", "2i", 0.0426, 0.0897, 0.775], ["H", "2i", 0.0172, 0.6201, 0.325], ["H", "2i", 0.0626, 0.21, 0.4919], ["H", "2i", 0.1155, 0.6995, 0.956], ["H", "2i", 0.1489, 0.4012, 0.0409], ["H", "2i", 0.1696, 0.0573, 0.0285], ["H", "2i", 0.1995, 0.8918, 0.506], ["H", "2i", 0.2436, 0.5806, 0.4634], ["H", "2i", 0.2918, 0.8453, 0.731], ["H", "2i", 0.2811, 0.4936, 0.7106], ["H", "2i", 0.4061, 0.2175, 0.813], ["H", "2i", 0.4447, 0.9132, 0.9279], ["H", "2i", 0.4382, 0.121, 0.4329], ["H", "2i", 0.5075, 0.6259, 0.0329], ["P", "2i", 0.3265, 0.3903, 0.2482], ["O", "2i", 0.4921, 0.9911, 0.3332], ["N", "2i", 0.4031, 0.202, 0.4921]], "relaxed_in": "r²SCAN+rVV10", "starting_structure": "a measured one from the Crystallography Open Database"}, "values": {"sites": {"C1": {"Vzz_1e21_V_per_m2": 2.78, "asymmetry": 0.12}, "C2": {"Vzz_1e21_V_per_m2": 2.71, "asymmetry": 0.18}, "C3": {"Vzz_1e21_V_per_m2": 3.08, "asymmetry": 0.09}, "C4": {"Vzz_1e21_V_per_m2": 3.13, "asymmetry": 0.08}, "C5": {"Vzz_1e21_V_per_m2": 3.08, "asymmetry": 0.09}, "C6": {"Vzz_1e21_V_per_m2": 2.46, "asymmetry": 0.55}, "C7": {"Vzz_1e21_V_per_m2": 3.09, "asymmetry": 0.1}, "C8": {"Vzz_1e21_V_per_m2": 3.24, "asymmetry": 0.02}, "C9": {"Vzz_1e21_V_per_m2": 3.36, "asymmetry": 0.09}, "C10": {"Vzz_1e21_V_per_m2": 2.18, "asymmetry": 0.68}, "C11": {"Vzz_1e21_V_per_m2": 1.92, "asymmetry": 0.25}, "C12": {"Vzz_1e21_V_per_m2": 3.93, "asymmetry": 0.13}, "C13": {"Vzz_1e21_V_per_m2": -2.87, "asymmetry": 0.6}, "C14": {"Vzz_1e21_V_per_m2": 3.2, "asymmetry": 0.04}, "C15": {"Vzz_1e21_V_per_m2": 3.21, "asymmetry": 0.12}, "C16": {"Vzz_1e21_V_per_m2": 2.07, "asymmetry": 0.46}, "C17": {"Vzz_1e21_V_per_m2": -2.85, "asymmetry": 0.94}, "H1": {"Vzz_1e21_V_per_m2": 2.87, "asymmetry": 0.06, "isotope": "2H", "quadrupole_coupling_size_MHz": 0.198, "highest_NQR_line_MHz": 0.151}, "H2": {"Vzz_1e21_V_per_m2": 2.84, "asymmetry": 0.06, "isotope": "2H", "quadrupole_coupling_size_MHz": 0.196, "highest_NQR_line_MHz": 0.15}, "H3": {"Vzz_1e21_V_per_m2": 2.88, "asymmetry": 0.07, "isotope": "2H", "quadrupole_coupling_size_MHz": 0.199, "highest_NQR_line_MHz": 0.153}, "H4": {"Vzz_1e21_V_per_m2": 2.85, "asymmetry": 0.05, "isotope": "2H", "quadrupole_coupling_size_MHz": 0.197, "highest_NQR_line_MHz": 0.151}, "H5": {"Vzz_1e21_V_per_m2": 2.84, "asymmetry": 0.07, "isotope": "2H", "quadrupole_coupling_size_MHz": 0.196, "highest_NQR_line_MHz": 0.151}, "H6": {"Vzz_1e21_V_per_m2": 2.87, "asymmetry": 0.06, "isotope": "2H", "quadrupole_coupling_size_MHz": 0.199, "highest_NQR_line_MHz": 0.152}, "H7": {"Vzz_1e21_V_per_m2": 2.8, "asymmetry": 0.06, "isotope": "2H", "quadrupole_coupling_size_MHz": 0.193, "highest_NQR_line_MHz": 0.148}, "H8": {"Vzz_1e21_V_per_m2": 2.92, "asymmetry": 0.08, "isotope": "2H", "quadrupole_coupling_size_MHz": 0.202, "highest_NQR_line_MHz": 0.155}, "H9": {"Vzz_1e21_V_per_m2": 2.76, "asymmetry": 0.06, "isotope": "2H", "quadrupole_coupling_size_MHz": 0.191, "highest_NQR_line_MHz": 0.146}, "H10": {"Vzz_1e21_V_per_m2": 2.79, "asymmetry": 0.04, "isotope": "2H", "quadrupole_coupling_size_MHz": 0.193, "highest_NQR_line_MHz": 0.146}, "H11": {"Vzz_1e21_V_per_m2": 2.92, "asymmetry": 0.07, "isotope": "2H", "quadrupole_coupling_size_MHz": 0.202, "highest_NQR_line_MHz": 0.155}, "H12": {"Vzz_1e21_V_per_m2": 2.77, "asymmetry": 0.07, "isotope": "2H", "quadrupole_coupling_size_MHz": 0.191, "highest_NQR_line_MHz": 0.147}, "H13": {"Vzz_1e21_V_per_m2": 2.24, "asymmetry": 0.23, "isotope": "2H", "quadrupole_coupling_size_MHz": 0.155, "highest_NQR_line_MHz": 0.125}, "H14": {"Vzz_1e21_V_per_m2": 2.86, "asymmetry": 0.06, "isotope": "2H", "quadrupole_coupling_size_MHz": 0.198, "highest_NQR_line_MHz": 0.151}, "P": {"Vzz_1e21_V_per_m2": -13.1, "asymmetry": 0.16}, "O": {"Vzz_1e21_V_per_m2": -12.5, "asymmetry": 0.79, "isotope": "17O", "quadrupole_coupling_size_MHz": 7.71, "highest_NQR_line_MHz": 2.11}, "N": {"Vzz_1e21_V_per_m2": -3.76, "asymmetry": 0.92, "Vzz_axis": "at 88° to the line to its nearest atom, an H", "isotope": "14N", "quadrupole_coupling_size_MHz": 1.86, "highest_NQR_line_MHz": 1.82}}}, "ground_state": {"method": "r²SCAN+rVV10", "program": "dft", "energy_above_hull_meV_per_atom": 213, "magnetic_order": "none"}, "notes_on_the_results": {"notes": ["By Löwdin's projections, N's p orbital along the axis of Vzz holds 1.48 electrons, and the two across it 1.26 each on average. These counts move charge from anions to cations, so they compare only between sites with like neighbours, and to about 0.03 electron. In our tests such counts followed large changes of a gradient, but not always those of about 10%.", "Where the asymmetry is near 1, Vzz's sign and axis say little."]}, "run_times": {"this_property": ["r²SCAN+rVV10 single point with electric field gradients (68 atoms, 75 k-points): 31 s on 16 vCPUs (AMD EPYC).", "r²SCAN+rVV10 single point (68 atoms, 75 k-points): 45 s on 16 vCPUs (AMD EPYC).", "Together these used 20 vCPU-minutes."]}}